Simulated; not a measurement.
{"formula": "V4Ir5Zn", "space_group": "P4/mmm", "property": "magnetic ground state among collinear orders", "method": {"name": "r²SCAN", "program": "dft", "known_error": "On metals of V to Ni other than oxides and halides in our tests, it told rightly whether a magnet has a net moment or is an antiferromagnet in 82 of 96, made strong magnets' net moments 14% too large on average, and gave moments to 13 of 22 that have no magnetic order. Its competing phases and elements may have used any of our builds. Put on one zero, their energies agreed within 0.13 meV per atom in nine of ten, but about one magnetic run in fifty ended in another state."}, "notes": ["The moments are spins alone, and a site's is that within a sphere whose radius is about 0.4 of its atom's shortest bond.", "A label such as V1 counts that element's sites, in the structure's order.", "The values with spin–orbit coupling rest on a further run, with no atom moved and the spins started along c. All the others leave it out.", "Plain r²SCAN's moments in the antiferromagnetic metals that we tested were about right where the measured ones are large, but 1 to 2 μB too high where those are about 2 μB or less. Plain r²SCAN also gives moments, small or large, to many metals that have no magnetic order."], "caution": "Some of these results are doubtful; see the notes after them.", "values": {"magnetic_order": "antiferromagnetic", "kind_of_order_is_decided_in_this_method": false, "net_moment_μB_per_formula_unit": 0.0, "site_moments_μB": {"V1": [0.7, -0.7], "V2": [0.72, -0.72], "Ir3": [0.03, -0.03, 0.0]}, "with_spin_orbit": {"sizes_of_spin_moments_μB": {"V": 0.72}}, "without_it_on_the_same_k_points": {"sizes_of_spin_moments_μB": {"V": 0.73}}, "list_of_orders": [{"order": "spins opposed in none of the V1–V1 pairs at 2.79 Å, all at 3.57 Å, none of the V1–V2 pairs at 3.60 Å and all of the V2–V2 pairs at 6.92 Å", "energy_meV_per_magnetic_atom": -1.2}, {"order": "spins opposed in none of the V1–V1 pairs at 2.79 Å, all at 3.57 Å, none of the V1–V2 pairs at 3.60 Å and none of the V2–V2 pairs at 6.92 Å", "energy_meV_per_magnetic_atom": -0.5}, {"order": "spins opposed in none of the V1–V1 pairs at 2.79 Å, all at 3.57 Å, half of the V1–V2 pairs at 3.60 Å and none of the V2–V2 pairs at 6.92 Å", "energy_meV_per_magnetic_atom": -0.2}, {"order": "parallel spins", "energy_meV_per_magnetic_atom": 0}, {"order": "the ground state's order (spins opposed in 1/4 of the V1–V1 pairs at 2.79 Å, none at 3.57 Å, none of the V1–V2 pairs at 3.60 Å and none of the V2–V2 pairs at 6.92 Å)", "energy_meV_per_magnetic_atom": 0.6}]}, "structure": {"cell": {"a": 2.785, "c": 17.723}, "sites": [["V", "2g", 0, 0, 0.101], ["V", "2g", 0, 0, 0.3045], ["Ir", "1c", 0.5, 0.5, 0], ["Ir", "2h", 0.5, 0.5, 0.2007], ["Ir", "2h", 0.5, 0.5, 0.3978], ["Zn", "1b", 0, 0, 0.5]], "relaxed_in": "r²SCAN", "starting_structure": "a calculated one from the Alexandria database"}, "ground_state": {"method": "r²SCAN", "program": "dft", "energy_above_hull_meV_per_atom": 30}, "notes_on_the_results": {"notes": ["By their coarse meshes of k-points, the list's energies can be several meV off.", "The magnetic order is undecided, since the lowest states are too close to rank with confidence. One of them has a net moment of 3.2 μB per formula unit, and the values are for another. Spins are opposed in 1/4 of the V1–V1 pairs at 2.79 Å and in 1/4 of the V2–V2 pairs at 2.79 Å. The spins form (100) layers 2.8 Å apart, two up and two down.", "This is the lowest state found from 28 collinear starts. The list's distances and energies, per V, are from rougher runs with fewer k-points, on the structure relaxed from parallel spins. With the two compared states relaxed and with the full k-points, this state lies 3.1 meV per V below parallel spins. The order that is lowest in the list ends 1.6 meV per V above this one. The list leaves out further states, from −0.2 up.", "In its magnetic order, a distortion shifts atoms by up to 0.03 Å, which is averaged out in the structure that is given."]}}